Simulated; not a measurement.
{"formula": "Hg3Ta2(SO4)F10", "space_group": "Fdd2", "property": "band gap under pressure", "method": {"name": "r²SCAN+rVV10, from cells of slightly less and more volume with the shape and atoms relaxed, at 0 K", "program": "dft", "known_error": "In our tests of r²SCAN on nine mostly stiff crystals without moments, the gap's dE/d ln V was on average 1.0 eV from the measured one and its dE/dP 7 meV per GPa, though a soft crystal's error per GPa can be many times that."}, "notes": ["Its molecules, chains or layers are only weakly bound to one another, so the modulus, and any slope per GPa, is rough.", "The slopes leave out spin–orbit coupling, which can change them.", "The remaining notes are on the crystal's structure and ground state.", "In a wide-gap oxide of Ti, V, Nb, Ta, Mo or W, the gap in r²SCAN+rVV10 is typically 0 to 15% below the measured edge of absorption, by our tests."], "caution": "Some of these results are doubtful; see the notes after them.", "structure": {"cell": {"a": 15.735, "b": 18.003, "c": 8.791}, "sites": [["Hg", "8a", 0, 0, 0], ["Hg", "16b", 0.1142, 0.1003, 0.9604], ["Ta", "16b", 0.0579, 0.3047, 0.7286], ["S", "8a", 0, 0, 0.5848], ["O", "16b", 0.041, 0.4444, 0.1801], ["O", "16b", 0.0628, 0.0365, 0.4807], ["F", "16b", 0.0446, 0.1995, 0.7323], ["F", "16b", 0.0607, 0.1848, 0.2272], ["F", "16b", 0.064, 0.3045, 0.9449], ["F", "16b", 0.0666, 0.3072, 0.5145], ["F", "16b", 0.0748, 0.4088, 0.7337]], "relaxed_in": "r²SCAN+rVV10", "starting_structure": "a calculated one from the Materials Project"}, "values": {"gap_slope_with_pressure_meV_per_GPa": 18.6, "gap_slope_with_log_volume_eV": -0.49, "least_direct_gap_slope_with_log_volume_eV": -0.53, "hydrostatic_bulk_modulus_GPa": 26.6}, "ground_state": {"method": "r²SCAN+rVV10", "program": "dft", "energy_above_hull_meV_per_atom": 0, "band_gap_eV": 3.03, "band_gap_with_spin_orbit_eV": 3.05, "magnetic_order": "none"}, "notes_on_the_results": {"notes": ["With 2% less and more volume (steps of 0.02 in ln V), and the shape and atoms relaxed, the pressure changes by +0.57 and −0.49 GPa, which is a bulk modulus of 26.6 GPa. Each 1% of volume changes a by −0.03%, b by 0.37% and c by 0.67%.", "The r²SCAN+rVV10 gap changes by +7 meV when squeezed and by −13 meV when stretched, so dE/d ln V is −0.49 eV and dE/dP is 18.6 meV per GPa. The two sides differ, so that slope is rough.", "The least direct gap changes by +7 meV when squeezed and by −14 meV when stretched, so its dE/d ln V is −0.53 eV and its dE/dP is 20.0 meV per GPa. The two sides differ, so that slope is rough.", "A slope of under 1 eV in the volume is within the method's error, so even its sign is unsure."]}, "run_times": {"this_property": ["r²SCAN+rVV10 relaxation in a fixed cell, 8 runs (40 atoms, 60 k-points): from 39 s (1 step) to 2.5 min (7 steps) on 16 vCPUs, summing to 13 min.", "r²SCAN+rVV10 single point with band energies, 3 runs (40 atoms, 3×3×3 k-mesh, bands at 15 k-points): 30 to 39 s each on 16 vCPUs (Intel Xeon), summing to 1.8 min.", "Together these used 4.0 vCPU-hours."]}}